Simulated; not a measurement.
{"series": "The ions of Co(EtCp)₂₋ₙFₙ, in the gas", "what_changes": "the number of EtCp ligands that F replaces, n", "about": "These values are gathered from the members' own records, and the series may have further members that aren't given here. A pair of members is compared in the methods that have both. The methods disagree on it if two put it in opposite orders, each by more than any stated margin, and it's otherwise too close to tell if one is within that margin. Signs are counted likewise. A percentage is null where the mean size is within the margin. Agreement between methods doesn't show that they're right.", "quantities": [{"quantity": "the vertical ionisation energy, in eV", "methods_and_checks": ["Single points in PySCF, in a triple-zeta basis with diffuse functions (quadruple zeta for CCSD(T)), on ωB97X-D3(BJ) structures, with a shared spin–orbit shift and, unless the value is vertical, zero-point energy. A member may never have been made. The check that follows covers only the members that are marked as within it. On 24 measured vertical ionisation energies of transition metals' compounds (d⁰ and d¹⁰ halides and oxides, metallocenes and two carbonyls), ωB97M-V is off by a mean of 0.22 eV (2.3%), which passes the limit of 5% that was set beforehand, as do its trends."], "members": [{"member": "Co(EtCp)2", "note": "It's within the check. The double hybrid lies 0.76 eV outside the other functionals' range for this value. Either side may be wrong, as where one determinant describes a species badly.", "ωB97M-V": 5.49, "PBE0-D3(BJ)": 5.42, "r²SCAN-D4": 5.19, "B2GP-PLYP-D3(BJ)": 4.43}, {"member": "Co(EtCp)F", "note": "In ωB97M-V, Co(EtCp)F⁺ at the neutral's structure is a mixture of spins (⟨S²⟩ is 2.61, against 2.00 for a pure triplet), and no energy is corrected for that.", "ωB97M-V": 8.38, "PBE0-D3(BJ)": 8.3, "r²SCAN-D4": 8.07, "B2GP-PLYP-D3(BJ)": 8.5}, {"member": "CoF2", "ωB97M-V": 11.48, "PBE0-D3(BJ)": 11.25, "r²SCAN-D4": 10.7, "B2GP-PLYP-D3(BJ)": 11.58, "CCSD(T)": 11.43}], "agreement": {"margin": 0.05, "all methods": {"on_each_member's_sign": {"agree": 3, "disagree": 0}, "on_each_pair's_order": {"agree": 3, "disagree": 0}}, "PBE0-D3(BJ) against ωB97M-V": {"on_each_member's_sign": {"agree": 3, "disagree": 0}, "on_each_pair's_order": {"agree": 3, "disagree": 0}, "mean_difference": -0.127, "mean_absolute_difference_as_percent_of_the_mean_size": 1.5, "mean_absolute_difference_in_changes_between_members_as_percent_of_their_mean_size": 2.7}, "r²SCAN-D4 against ωB97M-V": {"on_each_member's_sign": {"agree": 3, "disagree": 0}, "on_each_pair's_order": {"agree": 3, "disagree": 0}, "mean_difference": -0.463, "mean_absolute_difference_as_percent_of_the_mean_size": 5.5, "mean_absolute_difference_in_changes_between_members_as_percent_of_their_mean_size": 8.0}, "B2GP-PLYP-D3(BJ) against ωB97M-V": {"on_each_member's_sign": {"agree": 3, "disagree": 0}, "on_each_pair's_order": {"agree": 3, "disagree": 0}, "mean_difference": -0.28, "mean_absolute_difference_as_percent_of_the_mean_size": 5.0, "mean_absolute_difference_in_changes_between_members_as_percent_of_their_mean_size": 19.7}}}, {"quantity": "the adiabatic ionisation energy, in eV", "methods_and_checks": ["Single points in PySCF, in a triple-zeta basis with diffuse functions (quadruple zeta for CCSD(T)), on ωB97X-D3(BJ) structures, with a shared spin–orbit shift and, unless the value is vertical, zero-point energy. A member may never have been made. Each ion has the lowest form that any start reached. Other isomers weren't searched for, and may lie lower. The check that follows covers only the members that are marked as within it. On 23 measured adiabatic ionisation energies of transition metals' compounds (small oxides, carbonyls, Cp compounds and three monofluorides), ωB97M-V is off by a mean of 0.22 eV (2.9%), which passes the limit of 5% that was set beforehand, as do its trends."], "members": [{"member": "Co(EtCp)2", "note": "It's within the check. The double hybrid lies 0.89 eV outside the other functionals' range for this value. Either side may be wrong, as where one determinant describes a species badly.", "ωB97M-V": 5.3, "PBE0-D3(BJ)": 5.19, "r²SCAN-D4": 4.96, "B2GP-PLYP-D3(BJ)": 4.07}, {"member": "Co(EtCp)F", "note": "The methods disagree on the spin of Co(EtCp)F⁺: the singlet is lower in r²SCAN-D4, by up to 0.29 eV. The relaxed Co(EtCp)F⁺ is taken as the triplet in every method. In ωB97M-V, Co(EtCp)F⁺ is a mixture of spins (⟨S²⟩ is 2.53, against 2.00 for a pure triplet), and no energy is corrected for that.", "ωB97M-V": 8.12, "PBE0-D3(BJ)": 8.03, "r²SCAN-D4": 7.79, "B2GP-PLYP-D3(BJ)": 8.26}, {"member": "CoF2", "ωB97M-V": 11.25, "PBE0-D3(BJ)": 11.02, "r²SCAN-D4": 10.52, "B2GP-PLYP-D3(BJ)": 11.34, "CCSD(T)": 11.16}], "agreement": {"margin": 0.05, "all methods": {"on_each_member's_sign": {"agree": 3, "disagree": 0}, "on_each_pair's_order": {"agree": 3, "disagree": 0}}, "PBE0-D3(BJ) against ωB97M-V": {"on_each_member's_sign": {"agree": 3, "disagree": 0}, "on_each_pair's_order": {"agree": 3, "disagree": 0}, "mean_difference": -0.143, "mean_absolute_difference_as_percent_of_the_mean_size": 1.7, "mean_absolute_difference_in_changes_between_members_as_percent_of_their_mean_size": 2.4}, "r²SCAN-D4 against ωB97M-V": {"on_each_member's_sign": {"agree": 3, "disagree": 0}, "on_each_pair's_order": {"agree": 3, "disagree": 0}, "mean_difference": -0.467, "mean_absolute_difference_as_percent_of_the_mean_size": 5.7, "mean_absolute_difference_in_changes_between_members_as_percent_of_their_mean_size": 6.7}, "B2GP-PLYP-D3(BJ) against ωB97M-V": {"on_each_member's_sign": {"agree": 3, "disagree": 0}, "on_each_pair's_order": {"agree": 3, "disagree": 0}, "mean_difference": -0.333, "mean_absolute_difference_as_percent_of_the_mean_size": 5.9, "mean_absolute_difference_in_changes_between_members_as_percent_of_their_mean_size": 23.0}}}, {"quantity": "the adiabatic electron affinity, in eV", "methods_and_checks": ["Single points in PySCF, in a triple-zeta basis with diffuse functions (quadruple zeta for CCSD(T)), on ωB97X-D3(BJ) structures, with a shared spin–orbit shift and, unless the value is vertical, zero-point energy. A member may never have been made. Each ion has the lowest form that any start reached. Other isomers weren't searched for, and may lie lower. The check that follows covers only the members that are marked as within it. On 36 measured adiabatic electron affinities of transition metals' compounds (mostly oxides and carbonyls, with only two halides), ωB97M-V is off by a mean of 0.20 eV (9.8%), which passes the limit of 12% that was set beforehand, as do its trends."], "members": [{"member": "Co(EtCp)2", "ωB97M-V": 0.8, "PBE0-D3(BJ)": 0.71, "r²SCAN-D4": 0.49, "B2GP-PLYP-D3(BJ)": 0.78}, {"member": "Co(EtCp)F", "ωB97M-V": 1.19, "PBE0-D3(BJ)": 1.14, "r²SCAN-D4": 1.31, "B2GP-PLYP-D3(BJ)": 1.63}, {"member": "CoF2", "note": "In the reference determinant of CCSD(T), CoF2⁻ is a mixture of spins (⟨S²⟩ is 2.35, against 2.00 for a pure triplet), which makes CCSD(T) and B2GP-PLYP-D3(BJ) less sure.", "ωB97M-V": 1.95, "PBE0-D3(BJ)": 1.83, "r²SCAN-D4": 2.1, "B2GP-PLYP-D3(BJ)": 1.67, "CCSD(T)": 1.89}], "agreement": {"margin": 0.05, "all methods": {"on_each_member's_sign": {"agree": 3, "disagree": 0}, "on_each_pair's_order": {"agree": 2, "disagree": 0, "too_close_to_tell": 1}}, "PBE0-D3(BJ) against ωB97M-V": {"on_each_member's_sign": {"agree": 3, "disagree": 0}, "on_each_pair's_order": {"agree": 3, "disagree": 0}, "mean_difference": -0.0867, "mean_absolute_difference_as_percent_of_the_mean_size": 6.6, "mean_absolute_difference_in_changes_between_members_as_percent_of_their_mean_size": 6.1}, "r²SCAN-D4 against ωB97M-V": {"on_each_member's_sign": {"agree": 3, "disagree": 0}, "on_each_pair's_order": {"agree": 3, "disagree": 0}, "mean_difference": -0.0133, "mean_absolute_difference_as_percent_of_the_mean_size": 14.7, "mean_absolute_difference_in_changes_between_members_as_percent_of_their_mean_size": 40.0}, "B2GP-PLYP-D3(BJ) against ωB97M-V": {"on_each_member's_sign": {"agree": 3, "disagree": 0}, "on_each_pair's_order": {"agree": 2, "disagree": 0, "too_close_to_tell": 1}, "mean_difference": 0.0467, "mean_absolute_difference_as_percent_of_the_mean_size": 18.8, "mean_absolute_difference_in_changes_between_members_as_percent_of_their_mean_size": 62.6}}}, {"quantity": "the peak of the total cross section for ionisation by electrons, in Å²", "methods_and_checks": ["The binary-encounter-Bethe (BEB) model, on PySCF's Hartree–Fock orbitals with its threshold moved to DFT's ionisation energy, or on G₀W₀'s levels from ωB97X-D3(BJ). Both have core potentials beyond Ne. On 1 measured peak cross section of a transition metal's compound, BEB on Hartree–Fock's levels is off by 0.30 Å² (2.0%), but that is too few to judge."], "members": [{"member": "Co(EtCp)2", "BEB on Hartree–Fock's levels": 33.4, "BEB on G₀W₀'s levels": 40.6}, {"member": "Co(EtCp)F", "BEB on Hartree–Fock's levels": 18.4, "BEB on G₀W₀'s levels": 21.2}, {"member": "CoF2", "BEB on Hartree–Fock's levels": 4.99, "BEB on G₀W₀'s levels": 5.96}], "agreement": {"BEB on G₀W₀'s levels against BEB on Hartree–Fock's levels": {"on_each_member's_sign": {"agree": 3, "disagree": 0}, "on_each_pair's_order": {"agree": 3, "disagree": 0}, "mean_difference": 3.66, "mean_absolute_difference_as_percent_of_the_mean_size": 19.3, "mean_absolute_difference_in_changes_between_members_as_percent_of_their_mean_size": 21.9}}}, {"quantity": "the mean static electronic polarisability, in Å³", "methods_and_checks": ["ωB97M-V without its VV10 term, in PySCF, with all electrons in x2c-TZVPPall and diffuse functions. The polarisability is the electronic part alone, from the dipole in small static fields. The check that follows covers only the members that are marked as within it. On 16 measured polarisabilities (of hydrides, halides, three metallocenes and OsO4), ωB97M-V is off by a mean of 0.31 Å³ (3.6%), which passes the limit of 6% that was set beforehand, as do its trends."], "members": [{"member": "Co(EtCp)2", "ωB97M-V": 25.8}, {"member": "Co(EtCp)F", "ωB97M-V": 14.8}, {"member": "CoF2", "ωB97M-V": 3.31}]}]}